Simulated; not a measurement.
{"formula": "SrGa2P2", "space_group": "P6_3/mmc", "property": "refractive index and optical absorption", "method": {"name": "r²SCAN by independent particles, moved to HSE06's gap, without excitons, local fields, phonons or spin–orbit coupling", "program": "dft", "known_error": "In our tests on 54 crystals with direct gaps over 1.2 eV, it missed the refractive index measured below the gap by 3% on average, while Abbe numbers were about a quarter too high, and absorption near the edge was often only half the measured."}, "caution": "Some of these results are doubtful; see the notes after them.", "values": {"refractive_index_at_long_wavelengths": 3.19, "electronic_permittivity": 10.2, "refractive_index_at_589_nm": 3.7, "refractive_index_at_589_nm_by_polarisation": {"across c": 3.61, "along c": 3.89}, "birefringence_at_long_wavelengths": 0.134, "birefringence_at_589_nm": 0.284, "abbe_number": null, "onset_of_direct_absorption_at_1_per_μm_eV": 1.44, "onset_above_band_gap_eV": 0.79, "onset_of_direct_absorption_at_10_per_μm_eV": 2.56, "direct_absorption_at_589_nm_per_μm": 3.2, "efficiency_of_an_ideal_solar_cell_0.5_μm_thick_by_direct_absorption_percent": 10.7}, "structure": {"cell": {"a": 3.909, "c": 16.894}, "sites": [["Sr", "2a", 0, 0, 0], ["Ga", "4f", "1/3", "2/3", 0.1776], ["P", "4f", "1/3", "2/3", 0.6213]], "relaxed_in": "r²SCAN", "starting_structure": "a guess, made by putting other elements into another crystal's structure, and relaxing or resizing it with learned potentials"}, "ground_state": {"method": "r²SCAN", "program": "dft", "energy_above_hull_meV_per_atom": 12, "magnetic_order": "none"}, "notes_on_the_results": {"notes": ["Every transition is moved up by 0.27 eV, which makes the least direct gap 1.15 eV, as in HSE06. The band gap in HSE06 is 0.65 eV, and without phonons nothing is absorbed between the two.", "The transition across r²SCAN's least direct gap, at Γ, is allowed: its Kane energy 2|p|²/m is 2.95 eV, as a mean over polarisations (0.00 across c and 8.8 along c).", "Some polarisation reaches 1 per μm at 1.19 eV, and at 2.23 eV all of them do, a spread of 1.03 eV. By axis, it is first reached at 2.23 eV across c and 1.19 eV along c.", "Up to 8 eV, the mean ε₂, smoothed by 0.1 eV, has peaks of 20 at 3.8 eV and 19 at 4.7 eV.", "Light of 589 nm lies above the direct gap, so the index there is the real part of a complex one, which we haven't tested and which can change fast with the wavelength. The mean index rises by 0.5662 from 656 to 486 nm, for an Abbe number of 4.8, which doesn't count, since the crystal absorbs at or near those wavelengths.", "Sunlight (AM1.5G) offers 61.1 mA/cm² above the band gap of 0.65 eV, of which a film 500 nm thick on a mirror, with no reflection at its front, absorbs 32.5 by direct transitions. With only the radiative loss of a perfect absorber with that gap, a film's efficiency would be 10.7%. With so indirect a gap a real film also absorbs with a phonon's help, as silicon does, and could be far more efficient.", "The onsets share the error of HSE06's gap. In our tests on 27 semiconductors to which it gave under 1 eV, HSE06 missed the measured gap by 0.2 eV on average.", "The remaining notes are on the crystal's structure and ground state.", "The crystal lies 12 meV per atom above another structure of this formula, one built by analogy with a form of SrGa₂As₂, in space group P2/m.", "In r²SCAN, a gap as narrow as this crystal's is often half the real one, or less."]}, "run_times": {"this_property": ["HSE06 single point with band energies (10 atoms, 98 k-points, bands at 2 k-points): 37 s on 16 vCPUs (Intel Xeon).", "r²SCAN single point with independent-particle optics (10 atoms, 243 k-points, 99 bands, k·p interpolation between the k-points): 93 s on 4 vCPUs (Intel Xeon).", "r²SCAN single point with independent-particle optics (10 atoms, 243 k-points, 1 k-point for the optics, 25 empty bands): 27 s on 4 vCPUs (Intel Xeon).", "Together these used 18 vCPU-minutes."]}}